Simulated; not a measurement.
{"formula": "CaAu4In2Al", "space_group": "R-3m", "property": "Bader charges", "method": {"name": "r²SCAN, with Bader's analysis of the density", "program": "our DFT code", "known_error": "In our tests on over 100 crystals, our DFT code's and VASP's mean charges of an element differed by 0.01 e in the median, and by about 0.3 e at most, in perchlorates, where our DFT code's match a calculation with all the electrons."}, "notes": ["Sites are numbered by element in the order of the structure's list, and are given only where an element's atoms differ by 0.05 e or more.", "A Bader charge is not an oxidation state: in a salt it's usually smaller, and in an alloy it also counts how the atoms share the space.", "Our own script averages the atoms' charges, and gives any maximum of the density on a bond between two like atoms of a non-metal or metalloid to those atoms.", "Electrons between the atoms, as in an electride, count as an atom's unless the density has a maximum there.", "The values leave out spin–orbit coupling."], "structure": {"cell": {"a": 4.626, "c": 26.952}, "sites": [["Ca", "3a", 0, 0, 0], ["Au", "6c", 0, 0, 0.1436], ["Au", "6c", 0, 0, 0.3982], ["In", "6c", 0, 0, 0.252], ["Al", "3b", 0, 0, 0.5]], "relaxed_in": "r²SCAN", "starting_structure": "a calculated one from the Alexandria database"}, "values": {"mean_charges_e": {"Ca": 1.45, "Au": -1.1, "In": 0.57, "Al": 1.8}, "charges_of_unlike_sites_e": {"Au1": -0.98, "Au2": -1.21}, "mean_basin_volumes_Å3": {"Ca": 14.3, "Au": 26.2, "In": 19.8, "Al": 7.6}}, "ground_state": {"method": "r²SCAN", "program": "our DFT code", "energy_above_hull_meV_per_atom": 108, "magnetic_order": "none"}, "run_times": {"this_property": ["Our DFT code, r²SCAN single point with Bader charges (8 atoms, 578 k-points): 50 s on 4 vCPUs (Intel Xeon)."]}}